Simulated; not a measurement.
{"formula": "Fe2Ni3Rh", "space_group": "Cmmm", "property": "magnetic ground state among collinear orders", "method": {"name": "r²SCAN", "program": "dft", "known_error": "On metals of V to Ni other than oxides and halides in our tests, it told rightly whether a magnet has a net moment or is an antiferromagnet in 82 of 96, made strong magnets' net moments 14% too large on average, and gave moments to 13 of 22 that have no magnetic order. Its competing phases and elements may have used any of our builds. Put on one zero, their energies agreed within 0.13 meV per atom in nine of ten, but about one magnetic run in fifty ended in another state."}, "notes": ["The moments are spins alone, and a site's is that within a sphere whose radius is about 0.4 of its atom's shortest bond.", "A label such as Ni1 counts that element's sites, in the structure's order.", "Moments that are too large can reverse the polarisation's sign, as they do in iron.", "r²SCAN puts the magnetic metals Cr, Fe and Co too low in energy beside many of their compounds, so one that has been made can seem unstable, most of all where that element is among its competing phases.", "In our tests r²SCAN made most magnetic metals' net moments too large, a few by over half. A weak moment can be several times too large, and even a large one may not be real."], "caution": "Some of these results are doubtful; see the notes after them.", "values": {"magnetic_order": "ferromagnetic", "kind_of_order_is_decided_in_this_method": true, "net_moment_μB_per_formula_unit": 9.18, "magnetisation_T": 1.53, "site_moments_μB": {"Fe": 3.16, "Ni1": 0.88, "Ni2": 0.83, "Rh": 0.8}, "spin_polarisation_at_fermi_level_percent": -49, "list_of_orders": [{"order": "parallel spins", "energy_meV_per_magnetic_atom": 0}, {"order": "spins opposed in none of the Fe–Fe pairs at 2.56 Å, none at 3.57 Å and 1/4 at 3.60 Å", "energy_meV_per_magnetic_atom": 70}, {"order": "spins opposed in none of the Fe–Fe pairs at 2.56 Å, all at 3.57 Å and none at 3.60 Å", "energy_meV_per_magnetic_atom": 71}, {"order": "spins opposed in half of the Fe–Fe pairs at 2.56 Å, none at 3.57 Å and half at 3.60 Å", "energy_meV_per_magnetic_atom": 113}, {"order": "spins opposed in all of the Fe–Fe pairs at 2.56 Å, all at 3.57 Å and half at 3.60 Å", "energy_meV_per_magnetic_atom": 133}]}, "structure": {"cell": {"a": 3.609, "b": 10.78, "c": 3.601}, "sites": [["Fe", "4i", 0, 0.3343, 0], ["Ni", "2c", 0.5, 0, 0.5], ["Ni", "4j", 0, 0.1687, 0.5], ["Rh", "2a", 0, 0, 0]], "relaxed_in": "r²SCAN", "starting_structure": "a calculated one from the Alexandria database"}, "ground_state": {"method": "r²SCAN", "program": "dft", "energy_above_hull_meV_per_atom": 48}, "notes_on_the_results": {"notes": ["By their coarse meshes of k-points, the list's energies can be several meV off.", "The polarisation is averaged over about 0.1 eV, and is negative since it favours the minority spin.", "This is the lowest state found from 15 collinear starts. The list's distances and energies, per Fe or Ni atom, are from rougher runs with fewer k-points, on the structure relaxed from parallel spins. With the two compared states relaxed and with the full k-points, the best other state (spins opposed in none of the pairs at 2.56 Å, all at 3.57 Å and none at 3.60 Å) lies 69 meV per Fe or Ni atom higher. The list leaves out further states, from +138 up.", "The ground state leaves out spin–orbit coupling, which is strong on Rh, and can change or remove the moments, and with them the order and any gap."]}}